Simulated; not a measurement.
{"formula": "ScPSe2S2", "space_group": "P-1", "property": "Bader charges", "method": {"name": "r²SCAN+rVV10, with Bader's analysis of the density", "program": "our DFT code", "known_error": "In our tests on over 100 crystals, our DFT code's and VASP's mean charges of an element differed by 0.01 e in the median, and by about 0.3 e at most, in perchlorates, where our DFT code's match a calculation with all the electrons."}, "notes": ["A Bader charge is not an oxidation state: in a salt it's usually smaller, and in an alloy it also counts how the atoms share the space.", "Our own script averages the atoms' charges, and gives any maximum of the density on a bond between two like atoms of a non-metal or metalloid to those atoms.", "The remaining notes are on the crystal's structure and ground state.", "The gap in r²SCAN+rVV10 is typically 20 to 30% too narrow, by our tests."], "caution": "The crystal's structure or ground state is in some doubt; see the notes after the results.", "values": {"mean_charges_e": {"Sc": 1.83, "P": 1.07, "Se": -0.59, "S": -0.86}, "mean_basin_volumes_Å3": {"Sc": 10.8, "P": 12.0, "Se": 29.8, "S": 30.0}}, "structure": {"cell": {"a": 6.383, "b": 6.67, "c": 6.83, "alpha": 82.58, "beta": 88.45, "gamma": 81.6}, "sites": [["Sc", "2i", 0.203, 0.198, 0.0677], ["P", "2i", 0.3126, 0.7703, 0.8135], ["Se", "2i", 0.0793, 0.0497, 0.7362], ["Se", "2i", 0.4077, 0.7773, 0.1217], ["S", "2i", 0.1184, 0.5535, 0.793], ["S", "2i", 0.4242, 0.255, 0.3565]], "relaxed_in": "r²SCAN+rVV10", "starting_structure": "a calculated one from the Open Quantum Materials Database"}, "ground_state": {"method": "r²SCAN+rVV10", "program": "our DFT code", "energy_above_hull_meV_per_atom": 14, "magnetic_order": "none"}, "notes_on_the_results": {"notes": ["The remaining notes are on the crystal's structure and ground state.", "Another structure of this formula, one from OQMD in space group P-1 too but with its atoms arranged differently, lies 9 meV per atom below the crystal."]}, "run_times": {"this_property": ["Our DFT code, r²SCAN+rVV10 single point with Bader charges (12 atoms, 150 k-points): 22 s on 16 vCPUs (Intel Xeon)."]}}